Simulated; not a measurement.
{"formula": "VRh", "space_group": "Cmmm", "property": "Bader charges", "method": {"name": "r²SCAN, with Bader's analysis of the density", "program": "our DFT code", "known_error": "In our tests on over 100 crystals, our DFT code's and VASP's mean charges of an element differed by 0.01 e in the median, and by about 0.3 e at most, in perchlorates, where our DFT code's match a calculation with all the electrons."}, "notes": ["Sites are numbered by element in the order of the structure's list, and are given only where an element's atoms differ by 0.05 e or more.", "A Bader charge is not an oxidation state: in a salt it's usually smaller, and in an alloy it also counts how the atoms share the space.", "Our own script averages the atoms' charges, and gives any maximum of the density on a bond between two like atoms of a non-metal or metalloid to those atoms.", "The remaining notes are on the crystal's structure and ground state.", "A crystal with this formula and space group has been made, but this one began from another, predicted structure, and needn't have the same arrangement of atoms."], "caution": "Some of these results are doubtful; see the notes after them.", "structure": {"cell": {"a": 6.927, "b": 11.267, "c": 2.781}, "sites": [["V", "2a", 0, 0, 0], ["V", "2b", 0.5, 0, 0], ["V", "4i", 0, 0.2213, 0], ["Rh", "8q", 0.2225, 0.3712, 0.5]], "relaxed_in": "r²SCAN", "starting_structure": "a guess, made by putting other elements into another crystal's structure, and relaxing or resizing it with learned potentials"}, "values": {"mean_charges_e": null}, "ground_state": {"method": "r²SCAN", "program": "our DFT code", "energy_above_hull_meV_per_atom": 19, "magnetic_order": "antiferromagnetic"}, "notes_on_the_results": {"notes": ["A run for this analysis departs from the ground state's: a moment differs by 0.92 μB. So one of the two isn't converged, or they are in different states. For that reason its figures, which follow, don't count as the crystal's values.", "Bader charges, in e, as each element's mean: V +1.06 and Rh −1.06.", "Where an element's atoms differ, their charges by site are: V1 +0.92, V2 +1.17 and V3 +1.07.", "The atoms' regions have mean volumes, in Å³, of: V 9.8 and Rh 17.4.", "The remaining notes are on the crystal's structure and ground state.", "The crystal lies 19 meV per atom above another structure of this formula, one from the Materials Project in space group Cmmm too but with its atoms arranged differently.", "DFT often gives a metal weak moments that the real one lacks, so this one's may not be real."]}, "run_times": {"this_property": ["Our DFT code, r²SCAN single point with Bader charges (16 atoms, 390 k-points, spin-polarised): 3.3 min on 16 vCPUs (Intel Xeon)."]}}